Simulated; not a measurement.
{"series": "Core levels of the products of the adsorption of O3 on monoclinic HfO₂(001)", "what_changes": "how the surface is ended", "about": "These values are gathered from the members' own records, and the series may have further members that aren't given here. A pair of members is compared in the methods that have both. The methods disagree on it if two put it in opposite orders, each by more than any stated margin, and it's otherwise too close to tell if one is within that margin. Signs are counted likewise. A percentage is null where the mean size is within the margin. Agreement between methods doesn't show that they're right.", "quantities": [{"quantity": "shift from the substrate's own line, of a surface atom that the species has changed, in eV", "methods_and_checks": ["Plane-wave PAW DFT in VASP 6.6.1, as the difference of total energies with and without a core hole, corrected on a surface for the hole's periodic images. Each functional takes the same structure, which r²SCAN+rVV10 in our DFT code relaxed, mostly from a learned potential's proposal. Each element's binding energies are tied to one measured line, so the functionals' agreement on their size shows little, and it's their changes between members that test them. The runs have a frozen core, and on our test molecules r²SCAN's 2p shifts of Al, Si, P and S were on average 6 to 7% larger than all-electron PySCF's, by up to 0.6 eV, and some metals' were off by as large a share or more. A small shift whose initial- and final-state parts nearly cancel can be off by a larger one. A member with unlike atoms of an element gives the sort that its note names. Unless the quantity names an element, that atom can be of another element from one member to the next, as the one that binds comes first. Outside metals each face has its own zero, its vacuum level, so a change of binding energy between faces includes that of their potentials, and spectra wouldn't show it as it stands. Members can differ in their site and coverage, and their own records have the known errors."], "members": [{"member": "bare monoclinic HfO₂(001)", "note": "4f7/2 of surface Hf bonded to 5 O, and to 2 O of the species; its sort is unchecked against measurements", "r²SCAN": 0.06, "HSE06": 0.07, "PBEsol": 0.08}, {"member": "aminated monoclinic HfO₂(001), with 3.8 bridging NH₂ and 3.8 bridging OH per nm²", "note": "4f7/2 of surface Hf bonded to 5 O, and to O of the species; its sort is unchecked against measurements", "r²SCAN": -0.14, "HSE06": -0.12, "PBEsol": -0.11}], "agreement": {"margin": 0.1, "all methods": {"on_each_member's_sign": {"agree": 1, "disagree": 0, "too_close_to_tell": 1}, "on_each_pair's_order": {"agree": 1, "disagree": 0}}, "HSE06 against r²SCAN": {"on_each_member's_sign": {"agree": 1, "disagree": 0, "too_close_to_tell": 1}, "on_each_pair's_order": {"agree": 1, "disagree": 0}, "mean_difference": 0.015, "mean_absolute_difference_as_percent_of_the_mean_size": null, "mean_absolute_difference_in_changes_between_members_as_percent_of_their_mean_size": 5.0}, "PBEsol against r²SCAN": {"on_each_member's_sign": {"agree": 1, "disagree": 0, "too_close_to_tell": 1}, "on_each_pair's_order": {"agree": 1, "disagree": 0}, "mean_difference": 0.025, "mean_absolute_difference_as_percent_of_the_mean_size": null, "mean_absolute_difference_in_changes_between_members_as_percent_of_their_mean_size": 5.0}}}]}